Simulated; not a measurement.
{"formula": "ScHf4N5", "space_group": "I4/m", "property": "Bader charges", "method": {"name": "r²SCAN, with Bader's analysis of the density", "program": "our DFT code", "known_error": "In our tests on over 100 crystals, our DFT code's and VASP's mean charges of an element differed by 0.01 e in the median, and by about 0.3 e at most, in perchlorates, where our DFT code's match a calculation with all the electrons."}, "notes": ["A Bader charge is not an oxidation state: in a salt it's usually smaller, and in an alloy it also counts how the atoms share the space.", "Our own script averages the atoms' charges, and gives any maximum of the density on a bond between two like atoms of a non-metal or metalloid to those atoms.", "Electrons between the atoms, as in an electride, count as an atom's unless the density has a maximum there.", "The values leave out spin–orbit coupling."], "structure": {"cell": {"a": 7.139, "c": 4.519}, "sites": [["Sc", "2a", 0, 0, 0], ["Hf", "8h", 0.201, 0.3974, 0], ["N", "2b", 0, 0, 0.5], ["N", "8h", 0.0987, 0.6992, 0]], "relaxed_in": "r²SCAN", "starting_structure": "a calculated one from the Alexandria database"}, "values": {"mean_charges_e": {"Sc": 1.74, "Hf": 2.07, "N": -2.0}, "mean_basin_volumes_Å3": {"Sc": 8.8, "Hf": 11.1, "N": 12.4}}, "ground_state": {"method": "r²SCAN", "program": "our DFT code", "energy_above_hull_meV_per_atom": 10, "magnetic_order": "none"}, "run_times": {"this_property": ["Our DFT code, r²SCAN single point with Bader charges (10 atoms, 768 k-points): 24 s on 4 vCPUs (AMD EPYC)."]}}